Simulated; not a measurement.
{"title": "Electromigration: the electrons' wind on dissolved V as it jumps into a vacancy of W", "method": "Plane-wave PAW DFT, at 570 eV with a Fermi–Dirac smearing of 0.1 eV and no spin–orbit coupling, in a cell of 64 sites at the cold lattice. r²SCAN relaxed this named jump's ends, from shaken starts, and its path, by a nudged elastic band of five images, and searched its start and top for lower electronic states. Other routes through the crystal weren't searched here. On a spline through that band, and with no further relaxation, 9 images (half of them by symmetry) gave self-consistent Hamiltonians on 5×5×5 k-points, which the program projected on s, p and d orbitals on 2×2×2. The highest energy is that of a parabola through the top three. The wind is from our own script, and not from that program. It sets each Hamiltonian into the infinite crystal, solves for the scattered waves at the Fermi level (broadened by 0.06 eV) to all orders, fills them as a current would with one relaxation time for all, and sums their work on the atom and its yielding neighbours. Between images it interpolates the Hamiltonians by a cubic, and takes more points of that wherever the force peaks. PBEsol, RPBE and LAK take the same path, scaled to each one's own volume of the crystal, and start from the same spin state. This is a jump in the bulk, whereas atoms in a thin line mostly move along its boundaries and faces. LAK's energies aren't given.", "our tests": "From cells of 64 sites to ones of 108 or 125, r²SCAN's K changed by 1 to 11% for the own atoms of Al, Cu and Mo, by 9 µΩ·cm (over half of a value near zero) for Rh's, and by 40% for Ni in NiAl. From about 100 sites to twice as many, it changed by 7% for that jump and by 4% for one of Al in CuAl2. Twice as many images changed it by 2% or less for Mn in Cu and Nb in Al3Nb, by 3 and 12 µΩ·cm (17% and nearly all, of values near zero) for Ir in IrAl and Rh in RhSi, and by 6 to 48% for Co in Cu, Rh, Ir, W and Co2Si, whose electronic state seems to switch on the way. A band of 11 images changed it by at most 5% in five crooked jumps, and twice the broadening raised Mo's by 11%. On unrelaxed jumps in PBEsol, a rough second route through the program's own linear response gave the force at the top within about 15% in Cu and Al and 35% in Mo. The single relaxation time is untested, and matters most where electrons and holes nearly cancel.", "lab check": "This method missed its lab check. Against 14 firmly measured effective charges times resistivities, nearly all in noble or simple metals, the main method had the wrong sign in 1 (sodium, whose cold cell distorted), and erred by a factor of 1.7 on average, with a wrong sign counted as tenfold. Against 14 less certain ones it had the wrong sign in 4, and the factor was 3.3. In transition metals its sign was wrong in 3 of 4. Most measurements include the direct force, and laboratories differ severalfold. We found none for Ru, Mo, Rh, Ir, W or a compound.", "host": {"formula": "W", "structure": "bcc", "space group": "Im-3m (229)", "a, b and c in r²SCAN, Å": [3.169, 3.169, 3.169]}, "jump": {"sites": "from the W site to another", "length, Å": 2.74, "in units of a, b and c": [0.5, 0.5, 0.5]}, "result": {"about": "K is the current's work over the whole jump, divided by the jump's length, the charge e and the current density. It's negative where the atom is pushed along the electrons' flow, towards the anode, and K over the metal's resistivity is the wind's part of this jump's effective charge Z*. The field's direct force isn't in it. An element's measured Z* combines all the jumps that carry it through the crystal, and a solute's also has the flow of vacancies around it.", "the wind's coefficient K, in µΩ·cm, for a current along the jump": {"r²SCAN": 19, "PBEsol": 48, "RPBE": 35, "LAK": 6}, "K with the Fermi level 0.05 eV lower and higher, in r²SCAN": [18, 23], "direction": "The direction is uncertain, as a value lies within 20 µΩ·cm of zero or changes sign with the Fermi level. K's real sign may be the opposite, since this method often had the wrong sign against the few, uncertain measurements in transition metals.", "the size of its mean force at 10 MA/cm², in r²SCAN, eV/µm": 0.019, "the highest energy over the start, with no current, eV": {"r²SCAN": 1.65, "PBEsol": 1.49, "RPBE": 1.4}, "rates": {"about": "The common logarithm of (kT/h) exp(−E/kT), per second, for this jump once the vacancy is there, with the highest energy as E. The prefactor is assumed, so it may be a power of ten or two off. In our tests, larger cells changed such barriers by up to 7%, or by up to about 2.5 powers of ten at 105 °C.", "105 °C": {"r²SCAN": -9.1, "PBEsol": -7.0, "RPBE": -5.8}, "400 °C": {"r²SCAN": 0.8, "PBEsol": 2.0, "RPBE": 2.7}}}, "along the path, in r²SCAN": {"the atom's progress along the jump at each image, Å": [0.02, 0.35, 0.69, 1.03, 1.37, 1.72, 2.06, 2.4, 2.72], "energy at each image, eV": [0.0, 0.4, 1.2, 1.6, 1.6, 1.6, 1.2, 0.4, 0.0], "K in each stretch between images, µΩ·cm": [244, -114, -89, 43, 43, -89, -113, 249], "its nearest atoms in r²SCAN, Å": {"at the start": ["2 W at 2.71", "1 W at 2.72", "3 W at 2.73", "1 W at 2.76", "3 W at 3.13", "3 W at 3.17"], "at the top": ["2 W at 2.63", "1 W at 2.64", "3 W at 2.69"]}, "the whole defect's resistivity, µΩ·cm per at.%": {"by our script, with Ziman's formula, along the jump": {"at the start": 15.3, "at the middle image": 18.5}}}, "series": ["The electrons' wind on dissolved V in conductors for wiring", "The electrons' wind on atoms that jump 2.74 Å into a vacancy of W"], "structures, in r²SCAN": {"crystal": {"primitive vectors, Å": [[-1.5845, 1.5845, 1.5845], [1.5845, -1.5845, 1.5845], [1.5845, 1.5845, -1.5845]], "atoms, Å": ["W 0 0 0"], "supercell, in primitive vectors": [[4, 0, 0], [0, 4, 0], [0, 0, 4]]}, "the jump's two sites, Å": [[0.0, 0.0, 0.0], [1.5845, 1.5845, 1.5845]], "the atom and its nearest at the start, from its first site": ["V 0.012 0.012 0.012", "W -1.556 1.579 1.578", "W 1.578 1.579 -1.556", "W 1.579 -1.556 1.58", "W -1.567 -1.567 1.575", "W 1.574 -1.567 -1.567", "W -1.568 1.574 -1.568", "W -1.583 -1.583 -1.583", "W 3.141 0.018 0.019", "W 0.018 0.018 3.141", "W 0.015 3.143 0.015", "W -3.161 -0.003 -0.002", "W -0.003 -3.161 -0.002", "W -0.003 -0.003 -3.162", "W 0.017 3.148 3.148", "W 3.149 3.149 0.017", "W 3.152 0.015 3.151"], "the atom and its nearest at the top, from its first site": ["V 0.661 0.661 0.66", "W 1.602 1.603 -1.612", "W -1.612 1.602 1.601", "W 1.603 -1.613 1.604", "W 3.176 -0.015 -0.013", "W -0.014 -0.015 3.175", "W -0.016 3.176 -0.016", "W 1.577 -1.553 -1.553", "W -1.554 -1.553 1.578", "W -1.555 1.576 -1.554", "W 3.126 3.125 0.021", "W 0.021 3.125 3.124", "W 3.126 0.021 3.126", "W -1.572 -1.573 -1.571", "W 0 -3.138 0.001", "W 0 0.001 -3.138", "W -3.138 0 0.001", "W 1.588 4.729 1.587", "W 4.73 1.588 1.588", "W 1.588 1.588 4.729", "W 3.167 3.168 3.166"]}, "run_times": ["r²SCAN relaxation of the perfect crystal (1 atoms): 5 s on 8 vCPUs (AMD EPYC).", "r²SCAN relaxations and nudged elastic band in the DFT code (63 atoms): 4,795 s on 16 vCPUs (AMD EPYC).", "r²SCAN single points along a jump, with their models in local orbitals, in the DFT code (63 atoms): 1,521 s on 16 vCPUs (AMD EPYC 9755).", "PBEsol stresses of the perfect crystal, for its volume, in the DFT code (1 atoms): 7 s on 8 vCPUs (AMD EPYC).", "PBEsol single points along a jump, with their models in local orbitals, in the DFT code (63 atoms): 1,202 s on 16 vCPUs (AMD EPYC 9755).", "RPBE stresses of the perfect crystal, for its volume, in the DFT code (1 atoms): 7 s on 8 vCPUs (AMD EPYC).", "RPBE single points along a jump, with their models in local orbitals, in the DFT code (63 atoms): 1,183 s on 16 vCPUs (AMD EPYC 9755).", "LAK stresses of the perfect crystal, for its volume, in the DFT code (1 atoms): 7 s on 8 vCPUs (AMD EPYC).", "LAK single points along a jump, with their models in local orbitals, in the DFT code (63 atoms): 2,232 s on 16 vCPUs (Intel Xeon Platinum 8259CL).", "r²SCAN residual resistivity in the DFT code (63 atoms): 189 s on 16 vCPUs (AMD EPYC 9755)."]}